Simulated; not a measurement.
{"formula": "CaS", "space_group": "Fm-3m", "property": "elastic stiffness", "method": {"name": "r²SCAN, from the stresses under strains of about 1% with the atoms relaxed, at 0 K", "program": "dft", "known_error": "In our tests of r²SCAN on semiconductors and insulators without moments, the bulk modulus was typically 6% from the measured one (167 crystals), and the shear modulus 4%, mostly too high (57)."}, "notes": ["The constants are the independent ones, in Voigt's notation.", "The first three moduli are a polycrystal's, as Hill's means of Reuss's and Voigt's bounds, and they give the sound speeds and the Debye temperature. The hydrostatic bulk modulus is a single crystal's, in the limit of zero pressure. The minimum conductivity is Cahill's estimate of what vibrations alone would carry in the same solid fully disordered, at high temperature, and isn't the crystal's.", "An elastically stable crystal can still have unstable vibrations.", "The remaining notes are on the crystal's structure and ground state.", "The gap in r²SCAN is typically 20 to 30% too narrow, by our tests."], "values": {"bulk_modulus_GPa": 61.5, "shear_modulus_GPa": 43.3, "young_modulus_GPa": 105, "poisson_ratio": 0.21, "elastically_stable": true, "elastic_constants_GPa": {"C11": 136, "C12": 24.0, "C44": 36.3}, "density_g_per_cm3": 2.59, "hydrostatic_bulk_modulus_GPa": 61.5, "bulk_modulus_bounds_GPa": [61.5, 61.5], "shear_modulus_bounds_GPa": [42.3, 44.3], "universal_anisotropy_index": 0.24, "bulk_over_shear_modulus": 1.42, "young_moduli_along_x_y_z_GPa": [129, 129, 129], "linear_compressibilities_along_x_y_z_per_TPa": [5.42, 5.42, 5.42], "longitudinal_sound_speed_km_per_s": 6.78, "transverse_sound_speed_km_per_s": 4.09, "mean_sound_speed_km_per_s": 4.52, "debye_temperature_K": 472, "minimum_lattice_thermal_conductivity_W_per_m_K": 1.0}, "measured": ["The measured bulk modulus is 64 GPa, from the equation of state (quoted by Okba and Mezouar, Journal of Nano- and Electronic Physics, 2022).", "Crystals usually soften as they warm, so a modulus that is measured at room temperature tends to lie below the true one at 0 K.", "Measured: bulk modulus 64 GPa (high-pressure equation of state).", "Measured: density 2.602 g/cm³ (rock salt, 298 K, X-ray density).", "Measured: density 2.59 g/cm³ (oldhamite, calculated from X-ray cell)."], "structure": {"cell": {"a": 5.696}, "sites": [["Ca", "4a", 0, 0, 0], ["S", "4b", 0.5, 0.5, 0.5]], "relaxed_in": "r²SCAN", "starting_structure": "a measured one from the Crystallography Open Database"}, "ground_state": {"method": "r²SCAN", "program": "dft", "energy_above_hull_meV_per_atom": 0, "magnetic_order": "none"}, "run_times": {"this_property": ["r²SCAN relaxation in a fixed cell for the elastic constants, 2 runs (2 atoms, 7×7×7 k-mesh, 1 step): 3 s each on 4 vCPUs (Intel Xeon)."]}}